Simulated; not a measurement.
{"formula": "BaCoO2Cl", "space_group": "Cmcm", "property": "magnetic ground state among collinear orders", "method": {"name": "r²SCAN+U (U = 2.3 eV on Co)", "program": "dft", "known_error": "On oxides and halides with a U in our tests, it told rightly whether a magnet has a net moment or is an antiferromagnet in 158 of 184, missed measured ordered moments by 0.3 μB on average, and gave an order to 10 of 11 that really have none. Its competing phases and elements may have used any of our builds. Put on one zero, their energies agreed within 0.13 meV per atom in nine of ten, but about one magnetic run in fifty ended in another state."}, "notes": ["The moments are spins alone, and a site's is that within a sphere whose radius is about 0.4 of its atom's shortest bond.", "In our tests on oxides, the gap in r²SCAN with a U missed measured ones by 0.5 eV on average, and was about as often too wide as too narrow."], "caution": "Some of these results are doubtful; see the notes after them.", "values": {"magnetic_order": "antiferromagnetic", "kind_of_order_is_decided_in_this_method": true, "net_moment_μB_per_formula_unit": 0.0, "site_moments_μB": {"Co": [1.73, -1.73]}, "list_of_orders": [{"order": "spins opposed in all of the Co–Co pairs at 2.71 Å, all at 5.76 Å and half at 7.25 Å", "energy_meV_per_magnetic_atom": -47}, {"order": "spins opposed in all of the Co–Co pairs at 2.71 Å, none at 5.76 Å and all at 7.25 Å", "energy_meV_per_magnetic_atom": -47}, {"order": "the ground state's order (spins opposed in all of the Co–Co pairs at 2.71 Å, none at 5.76 Å and none at 7.25 Å)", "energy_meV_per_magnetic_atom": -47}, {"order": "spins opposed in half of the Co–Co pairs at 2.71 Å, all at 5.76 Å and half at 7.25 Å", "energy_meV_per_magnetic_atom": -26}, {"order": "parallel spins", "energy_meV_per_magnetic_atom": 0}]}, "structure": {"cell": {"a": 5.758, "b": 13.329, "c": 5.39}, "sites": [["Ba", "4c", 0, 0.1279, 0.25], ["Co", "4c", 0, 0.4914, 0.25], ["O", "8e", 0.286, 0, 0], ["Cl", "4c", 0, 0.7452, 0.25]], "relaxed_in": "r²SCAN+U (U = 2.3 eV on Co)", "starting_structure": "a calculated one from the Alexandria database"}, "ground_state": {"method": "r²SCAN+U", "program": "dft", "energy_above_hull_meV_per_atom": 18}, "notes_on_the_results": {"notes": ["By their coarse meshes of k-points, the list's energies can be several meV off.", "Spins are opposed in all of the Co–Co pairs at 2.70 Å. The spins form alternating (001) layers, 2.7 Å apart.", "This is the lowest state found from 15 collinear starts. The list's distances and energies, per Co, are from rougher runs with fewer k-points, on the structure relaxed from parallel spins. With the two compared states relaxed and with the full k-points, this state lies 49 meV per Co below parallel spins. The list leaves out further states, from −25 up.", "The electrons with a U may settle in several states, and this is the lowest that a search found in this cell. A run that starts from free atoms' orbitals, with high parallel spins, ends instead in another insulating state. That lies 15 meV per atom above the lowest state that a search of the orbitals finds, with both on a starting guess that a learned potential had relaxed and DFT hadn't."]}}